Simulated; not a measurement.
{"formula": "Rb2PuSi3O9", "space_group": "P6_3/m", "property": "effective masses", "method": {"name": "r²SCAN without spin–orbit coupling or phonons, as the bare bands' conductivity masses, averaged over each edge's carriers at 300 K", "program": "The DFT code and BoltzTraP2 26.3.1"}, "notes": ["A carrier's mass is the harmonic mean over directions.", "The distance to the next band is the least at one k-point, among the states within 0.1 eV of the edge.", "A density-of-states mass is that of one band with both spins which would hold as many carriers.", "The moments are held in their order, which a real crystal may have lost at 300 K. Another order, even of nearly the same energy, can halve or double a heavy mass.", "Values are capped at 50 mₑ. A heavier mass is only rough, and the interpolation's noise can make it far too light.", "In reality an actinide's 5f bands are much changed by spin–orbit coupling and by correlation, which are left out, so the figures for any edge that is made of them are only a rough guide.", "The remaining notes are on the crystal's structure and ground state.", "A partly filled 5f shell has several states in r²SCAN, and a calculation can end in one that is up to 0.1 eV per atom above the lowest, with another gap and another ranking of the magnetic orders.", "r²SCAN puts the filled 5f levels of plutonium too high and the empty ones too low, so the real gap may be much wider than r²SCAN's, as it was by 1.5 to 2 eV in our tests of three dioxides.", "r²SCAN can choose the wrong magnetic order, or give one to a crystal that really has none."], "caution": "Some of these results are doubtful; see the notes after them.", "values": {"electron_mass_mₑ": 16, "electron_masses_by_direction_mₑ": {"in the ab plane": "over 50", "along c": 5.2}, "electron_density_of_states_mass_mₑ": 12, "effective_density_of_conduction_states_at_300_K_per_cm3": 1e+21, "conduction_bottom_at": "Γ", "distance_to_the_next_conduction_band_of_its_spin_eV": 0.0, "distance_to_the_conduction_bottom_of_the_other_spin_eV": 0.96, "hole_mass_mₑ": 9.4, "hole_masses_by_direction_mₑ": {"in the ab plane": "over 50", "along c": 3.1}, "hole_density_of_states_mass_mₑ": 11, "effective_density_of_valence_states_at_300_K_per_cm3": 8.7e+20, "valence_top_at": "M", "distance_to_the_next_valence_band_of_its_spin_eV": 0.0, "distance_to_the_valence_top_of_the_other_spin_eV": 1.49}, "structure": {"cell": {"a": 7.176, "c": 10.635}, "sites": [["Rb", "4f", "1/3", "2/3", 0.0578], ["Pu", "2b", 0, 0, 0], ["Si", "6h", 0.3942, 0.1327, 0.25], ["O", "6h", 0.4919, 0.395, 0.25], ["O", "12i", 0.0286, 0.7627, 0.6218]], "relaxed_in": "r²SCAN", "starting_structure": "a guess, made by putting other elements into another crystal's structure, and relaxing or resizing it with learned potentials"}, "ground_state": {"method": "r²SCAN", "program": "dft", "energy_above_hull_meV_per_atom": 0, "magnetic_order": "ferromagnetic", "kind_of_order_is_decided_in_this_method": false}, "notes_on_the_results": {"notes": ["Electrons, whose edge lies at Γ: 1700 mₑ in the ab plane and 5.22 along c, with a harmonic mean of 15.6. Their density-of-states mass, that of one band with both spins which would hold as many carriers as all their valleys do, is 12.1 mₑ. At the edge's own wavevector, the next band of its spin lies 0.14 eV higher. Among the states within 0.1 eV of the edge, that vertical distance falls to zero. The other spin's edge lies about 0.96 eV higher.", "The valence band comes within 0.02 eV of its top at Γ too.", "Holes, whose edge lies at M: 2900 mₑ in the ab plane and 3.15 along c, with a harmonic mean of 9.44. Their band comes within 0.02 eV of that edge at Γ, where the gap counts as direct. Their density-of-states mass, that of one band with both spins which would hold as many carriers as all their valleys do, is 10.6 mₑ. At the edge's own wavevector, the next band of its spin lies 0.19 eV lower. Among the states within 0.1 eV of the edge, that vertical distance falls to zero. The other spin's edge lies about 1.49 eV lower.", "The gap of these bands, 1.38 eV, is well under HSE06's, 3.52, so their edges may be other states than the real ones, or have other shapes.", "The remaining notes are on the crystal's structure and ground state.", "The ground state's moments on plutonium are the spins alone, without the orbital moments that spin–orbit coupling brings. The real moments on plutonium, and their order, may be quite different, or they may vanish.", "The magnetic order is undecided, since the lowest states are too close to rank with confidence."], "on_the_method": {"known_error": "We have no test on magnets or on bands as narrow as its electrons' and holes', whose masses depend strongly on the functional, and whose real carriers often hop as small polarons."}}, "run_times": {"this_property": ["r²SCAN single point with band energies, 5 runs (30 atoms, 144 k-points, spin-polarised): from 94 s (bands at 24 k-points) to 2.9 min (bands at 320 k-points) on 16 vCPUs (Intel Xeon), summing to 12 min.", "BoltzTraP2, band interpolation and Boltzmann transport (30 atoms, 8 bands, 300 irreducible k-points): 7 s on 4 vCPUs (Intel Xeon).", "Together these used 3.2 vCPU-hours."]}}